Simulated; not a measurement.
{"formula": "ZrMnAl", "space_group": "Imma", "property": "a calculation that gave no result", "of": {"calculation": "magnetocrystalline anisotropy", "settings": {"functional": "r2SCAN", "self-consistent": false}}, "method": {"name": "magnetocrystalline anisotropy, for the crystal as relaxed in r²SCAN", "program": "dft"}, "notes": ["The remaining notes are on the crystal's structure and ground state.", "r²SCAN can give a metal moments that are too large, or that the real one lacks, and can choose the wrong order.", "r²SCAN's large moments on Mn made several metals' volumes over 5% too large in our tests."], "structure": {"cell": {"a": 5.34, "b": 5.307, "c": 7.362}, "sites": [["Zr", "4e", 0, 0.25, 0.6231], ["Mn", "4c", 0.25, 0.25, 0.25], ["Al", "4a", 0, 0, 0]], "relaxed_in": "r²SCAN", "starting_structure": "a calculated one from the Alexandria database"}, "ground_state": {"method": "r²SCAN", "program": "dft", "energy_above_hull_meV_per_atom": 10, "magnetic_order": "ferrimagnetic"}, "notes_on_the_results": {"notes": ["The anisotropy is not settled, since the spins' response to spin–orbit coupling comes out unstable. An unstable response may be the method's fault, or the calculated collinear order may be no minimum.", "The remaining notes are on the crystal's structure and ground state.", "The crystal lies 10 meV per atom above another structure of this formula, one from our own calculations in space group Cmcm."]}, "run_times": {"this_calculation": ["r²SCAN single point with force-theorem magnetic anisotropy, stopped by an error, 3 runs (6 atoms, 7×7×7 k-mesh, spin-polarised): 16 to 32 s each on 16 vCPUs (AMD EPYC), summing to 65 s."]}}